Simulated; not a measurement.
{"formula": "Ag5SnSe5", "space_group": "C2/m", "property": "orbital make-up of the electronic states", "method": {"name": "r²SCAN, with Löwdin's projections of the states", "program": "our DFT code", "known_error": "In our tests on 61 crystals, our DFT code and VASP agreed within 0.05 eV on a centre and 1 point on a share nine times in ten, but another choice of orbitals often changes a share by 10 to 60% of itself, and typically moves a centre by 0.1 eV, or by 0.3 for an early metal's d and 0.7 for a metal's p."}, "notes": ["Our DFT code projects the states on free atoms' orbitals, made orthogonal by Löwdin's method, and our own script averages over energy, so counts and shares are approximate.", "A shell's centre is the mean energy of the middle 80% of its filled states, over all its element's atoms, and its marks are the means around their 10% and 90% points. Its count includes its share of the bonds, so a formally empty shell has one too.", "Energies are from the Fermi level, and states are counted down to −12 eV, or −17 for Sn 5s, Sn 5p and Se 4p. A shell may have gaps between its marks, so its centre is a mean and needn't be a level. Weight in a distant band can pull a mark far out, and the centre too.", "Densities of states are of both spins, and are converged to about 5%, except beside narrow peaks and in dips. Those at the Fermi level are averaged over about 0.1 eV, so beside a steep edge they take in its tail.", "The rest of the states lies in shells that aren't named, such as most elements' outer s, or in no orbital, as between the atoms. Most metals' empty p shells aren't projected on, so their neighbours' counts and shares take in part of that weight.", "These states are calculated without spin–orbit coupling, which would split Se 4p and Sn 5p."], "structure": {"cell": {"a": 12.401, "b": 5.455, "c": 7.723, "beta": 107.48}, "sites": [["Ag", "2a", 0, 0, 0], ["Ag", "4i", 0.3348, 0, 0.6743], ["Ag", "4i", 0.3462, 0, 0.1565], ["Sn", "2c", 0, 0, 0.5], ["Se", "2d", 0, 0.5, 0.5], ["Se", "4i", 0.1544, 0, 0.3126], ["Se", "4i", 0.1675, 0, 0.8359]], "relaxed_in": "r²SCAN", "starting_structure": "a calculated one from the Alexandria database"}, "values": {"filled_shells": {"Ag 4d": {"electrons_per_atom": 9.8, "centre_eV": -4.04, "lower_mark_eV": -5.1, "upper_mark_eV": -2.7}, "Sn 5s": {"electrons_per_atom": 1.5, "centre_eV": -7.31, "lower_mark_eV": -12.8, "upper_mark_eV": -2.1}, "Sn 5p": {"electrons_per_atom": 2.0, "centre_eV": null, "lower_mark_eV": null, "upper_mark_eV": -1.7}, "Se 4p": {"electrons_per_atom": 4.7, "centre_eV": -3.24, "lower_mark_eV": -5.7, "upper_mark_eV": -0.9}}, "states_at_the_fermi_level_per_eV_per_atom": 0.4, "mean_states_per_eV_per_atom_in_ranges_from_the_fermi_level": {"−1.5 to 0 eV": 0.45, "−0.3 to 0 eV": 0.39, "0 to 0.3 eV": 0.35, "0 to 1.5 eV": 0.19}, "shares_at_the_fermi_level_percent": {"Se 4p": 65, "Ag 4d": 19, "Sn 5s": 5, "Sn 5p": 2, "the rest": 9}, "states_at_the_fermi_level_per_eV_per_atom_of_its_element": {"Ag 4d": 0.17, "Sn 5s": 0.21, "Sn 5p": 0.092, "Se 4p": 0.58}}, "ground_state": {"method": "r²SCAN", "program": "our DFT code", "energy_above_hull_meV_per_atom": 74, "magnetic_order": "none"}, "notes_on_the_results": {"notes": ["Part of Sn 5p lies far down, among the s bands, which pull its lower mark down to −13.6 eV, and can pull its centre too, which comes out at −5.98 eV, so neither is given as a value.", "Within 1.5 eV of the Fermi level the density of states, per eV and atom and averaged over about 0.1 eV, is highest (0.70) at the lower end of that range. Within 1.5 eV of the Fermi level it is lowest (0.087) at +1.15 eV."]}, "run_times": {"this_property": ["Our DFT code, r²SCAN single point with density of states (11 atoms, 245 k-points, 1,521-point k-mesh for the density of states): 46 s on 16 vCPUs (AMD EPYC)."]}}